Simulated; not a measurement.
{"formula": "ErWO4Cl", "space_group": "C2/m", "property": "elastic stiffness", "method": {"name": "r²SCAN, from the stresses under strains of about 1% with the atoms relaxed, at 0 K", "program": "our DFT code", "known_error": "In our tests of r²SCAN on semiconductors and insulators without moments, the bulk modulus was typically 6% from the measured one (167 crystals), and the shear modulus 4%, mostly too high (57)."}, "notes": ["The constants are the independent ones, in Voigt's notation, with x along a and y in the plane of a and b.", "With 4f held in the core, any softening from those electrons' order or their response to a strain is left out. In our tests on 19 such crystals of trivalent lanthanides, eight of them elements, the bulk modulus was typically 4% from the measured one.", "The values leave out spin–orbit coupling.", "The remaining notes are on the crystal's structure and ground state.", "Er is calculated as trivalent, with its 4f electrons held in the core, so their moment and levels are left out. Its PAW file is pslibrary's, regenerated with an added f projector that was set by agreement with VASP.", "The gap in r²SCAN is usually too narrow, but the 4f levels that are left out, above all Pr's and Tb's, can really lie inside a wide gap, and make the real one narrower still.", "The ground state's values with spin–orbit coupling are our DFT code's without it, plus the changes that VASP finds in r²SCAN, since our DFT code can't add it with our PAW files that hold 4f electrons in the core."], "values": {"bulk_modulus_GPa": null, "shear_modulus_GPa": null, "young_modulus_GPa": null, "poisson_ratio": null, "elastically_stable": false, "elastic_constants_GPa": {"C11": 163, "C12": 46.3, "C13": 70.5, "C22": 170, "C23": 26.8, "C33": 125, "C44": 17.0, "C55": 37.7, "C66": 0.9, "C15": 10.1, "C25": -0.1, "C35": -4.2, "C46": 8.3}, "density_g_per_cm3": 6.3}, "structure": {"cell": {"a": 10.194, "b": 7.182, "c": 6.809, "beta": 107.72}, "sites": [["Er", "4i", 0.2231, 0, 0.1133], ["W", "4i", 0.3632, 0, 0.733], ["O", "4i", 0.2971, 0, 0.463], ["O", "4i", 0.4549, 0, 0.1928], ["O", "8j", 0.2015, 0.3079, 0.156], ["Cl", "4i", 0.0095, 0, 0.7653]], "relaxed_in": "r²SCAN", "starting_structure": "a calculated one from the Materials Project"}, "ground_state": {"method": "r²SCAN", "program": "our DFT code", "energy_above_hull_meV_per_atom": 0, "magnetic_order_without_4f_moments": "none"}, "notes_on_the_results": {"notes": ["The crystal is mechanically unstable, and has no moduli: a strain in the proportions ε₄ = −0.4, ε₆ = 1 lowers its energy."]}, "run_times": {"this_property": ["Our DFT code, r²SCAN relaxation in a fixed cell for the elastic constants, 9 runs (14 atoms, 84 k-points): from 10 s (3 steps) to 19 s (6 steps) on 16 vCPUs (AMD EPYC), summing to 2.4 min."]}}